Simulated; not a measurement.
{"formula": "LaYCo2", "space_group": "Pmc2_1", "property": "magnetic moments under pressure", "method": {"name": "r²SCAN, from cells of slightly less and more volume with the shape and atoms relaxed, at 0 K", "program": "dft", "known_error": "In our tests of r²SCAN on three strongly magnetic metals, the net moment's fall with pressure was within 12% of the measured one in two of them, but three times too small in YFe₂, and in 29 crystals whose d ln m/d ln V was 1 or more, another meta-GGA found no magnetic order in half, and typically differed by a factor of two in the rest."}, "notes": ["The remaining notes are on the crystal's structure and ground state.", "r²SCAN puts the magnetic metals Cr, Fe and Co too low in energy beside many of their compounds, so one that has been made can seem unstable, most of all where that element is among its competing phases.", "r²SCAN can give a metal moments that are too large, or that the real one lacks, and can choose the wrong order."], "structure": {"cell": {"a": 3.951, "b": 6.046, "c": 7.731}, "sites": [["La", "2a", 0, 0.1119, 0], ["Y", "2b", 0.5, 0.3868, 0.3657], ["Co", "2a", 0, 0.3583, 0.6575], ["Co", "2b", 0.5, 0.1922, 0.7027]], "relaxed_in": "r²SCAN", "starting_structure": "a calculated one from the Alexandria database"}, "values": {"log_moment_slope_with_log_volume": 0.77, "hydrostatic_bulk_modulus_GPa": 38.6}, "ground_state": {"method": "r²SCAN", "program": "dft", "energy_above_hull_meV_per_atom": 96, "magnetic_order": "antiferromagnetic"}, "notes_on_the_results": {"notes": ["With 2% less and more volume (steps of 0.02 in ln V), and the shape and atoms relaxed, in the same magnetic order, the pressure changes by +0.79 and −0.75 GPa, which is a bulk modulus of 38.6 GPa. Each 1% of volume changes a by 0.07%, b by 1.00% and c by −0.07%.", "The integral of the spin density's size, which is 1.13 μB per atom, changes by −1.78% when squeezed and by +1.31% when stretched, so d ln m/d ln V is 0.77."]}, "run_times": {"this_property": ["r²SCAN relaxation in a fixed cell, 8 runs (8 atoms, 480 k-points, spin-polarised): from 66 s (3 steps) to 5.4 min (4 steps) on 16 vCPUs, summing to 23 min."]}}